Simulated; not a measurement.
{"material": "AgMg(110) on Ti₅Si₃(10−10) (Mn₅Si₃ structure)", "family": "metal films on silicides and a germanide", "design": {"metal": "AgMg(110)", "substrate": "Ti5Si3(10-10)"}, "interface": "AgMg(110) on Ti₅Si₃(10−10) (Mn₅Si₃ structure)", "metal_structure": "caesium chloride", "model": "A clean film on a clean face, at 0 K. It is strained to a common cell with at least six of its atoms to a layer, and never to a smaller one or a multiple of that, even where the two lattices match, so it usually meets the face at many different sites. The work of adhesion is the work to part them, or twice the metal's surface energy if that is less. The contact angle follows from it by the Young–Dupré equation.", "method": "r²SCAN+rVV10 with PAW at 450 eV, in the DFT code. The learned potential PET-MAD searched for the face's reconstruction and the film's placing, and DFT relaxed the lowest that it found, with the ceramic's lower half held and the film's outer layers rigid. There is no dipole correction. Each material's crystal and surface energy, and an insulator's band edges, were calculated once beforehand, and aren't among this design's timed runs.", "check_against_measurements": {"summary": "No measurement of wetting was found for these crystals, so the values are unchecked. On insulating oxides and halides, the same method's changes were 0.73 J/m² off, against 0.84 for predicting none.", "properties": {}}, "known_limit": "The work to part is the strained film's, while the metal's surface energy is the unstrained one. The contact angle, the cap on the work of adhesion and any interface energy therefore mix the two, and may be biased where the strain changes the film's area by over 5%, as it does in this cell. The size of that bias wasn't calculated.", "warnings": ["The film is perfectly ordered, and none of its elements is let gather at a face. Its contact angle is only formal."], "work_of_adhesion_J_per_m2": 2.18, "work_to_part_J_per_m2": 2.19, "work_to_part_before_sides_relax_J_per_m2": 2.42, "work_to_part_by_PET_MAD_J_per_m2": 1.9, "given_back_as_sides_relax_J_per_m2": {"film": 0.18, "ceramic": 0.05}, "contact_angle_degrees": 0, "metal_surface_energy_J_per_m2": 1.09, "ceramic_surface_energy_mean_of_both_faces_J_per_m2": 2.5, "first_layer_above_highest_ceramic_atom_angstrom": 2.09, "first_layer_to_nearest_ceramic_atom": {"Ag–Si": {"least_angstrom": 2.5, "mean_angstrom": 2.78, "film_atoms": 8, "film_atoms_near_the_least": 6, "near_means_within_angstrom": 0.35}, "Ag–Ti": {"least_angstrom": 2.73, "mean_angstrom": 2.95, "film_atoms": 8, "film_atoms_near_the_least": 6, "near_means_within_angstrom": 0.35}, "Mg–Si": {"least_angstrom": 2.62, "mean_angstrom": 2.77, "film_atoms": 8, "film_atoms_near_the_least": 7, "near_means_within_angstrom": 0.35}, "Mg–Ti": {"least_angstrom": 2.84, "mean_angstrom": 3.09, "film_atoms": 8, "film_atoms_near_the_least": 6, "near_means_within_angstrom": 0.35}}, "in_the_top_angstrom_of_a_cell_of_the_bare_face": "2 Si and 4 Ti", "area_angstrom2": 113.7, "film_principal_strains": [-0.0211, -0.05], "angle_as_laid_between_film_shortest_in_plane_bond_and_face_shortest_repeat_degrees": 20.0, "k_mesh": [3, 2, 1], "crystals": ["Ti₅Si₃ is indexed in P63/mcm, with a = 7.432 Å, c = 5.100 Å, as DFT relaxed it. It started from the Crystallography Open Database's entry 1541130, which PET-MAD relaxed first.", "AgMg is indexed in Pm-3m, with a = 3.288 Å, as DFT relaxed it. It started from the Crystallography Open Database's entry 1509456, which PET-MAD relaxed first."], "structure_relaxed_by_PET_MAD": {"cell_angstrom": [[-7.432, 5.1, 0.0], [-7.432, -10.201, 0.0], [0.0, 0.0, 31.808]], "elements": ["Si", "Si", "Si", "Si", "Si", "Si", "Ti", "Ti", "Ti", "Ti", "Ti", "Ti", "Ti", "Ti", "Ti", "Ti", "Ti", "Ti", "Si", "Si", "Si", "Ti", "Ti", "Ti", "Ti", "Ti", "Ti", "Si", "Si", "Si", "Ti", "Ti", "Ti", "Ti", "Ti", "Ti", "Ti", "Ti", "Ti", "Ti", "Ti", "Ti", "Si", "Si", "Si", "Si", "Si", "Si", "Si", "Si", "Si", "Si", "Si", "Si", "Ti", "Ti", "Ti", "Ti", "Ti", "Ti", "Ti", "Ti", "Ti", "Ti", "Ti", "Ti", "Si", "Si", "Si", "Ti", "Ti", "Ti", "Ti", "Ti", "Ti", "Si", "Si", "Si", "Ti", "Ti", "Ti", "Ti", "Ti", "Ti", "Ti", "Ti", "Ti", "Ti", "Ti", "Ti", "Si", "Si", "Si", "Si", "Si", "Si", "Mg", "Mg", "Mg", "Mg", "Mg", "Mg", "Mg", "Mg", "Ag", "Ag", "Ag", "Ag", "Ag", "Ag", "Ag", "Ag", "Mg", "Mg", "Mg", "Mg", "Mg", "Mg", "Mg", "Mg", "Ag", "Ag", "Ag", "Ag", "Ag", "Ag", "Ag", "Ag", "Mg", "Mg", "Mg", "Mg", "Mg", "Mg", "Mg", "Mg", "Ag", "Ag", "Ag", "Ag", "Ag", "Ag", "Ag", "Ag", "Mg", "Mg", "Mg", "Mg", "Mg", "Mg", "Mg", "Mg", "Ag", "Ag", "Ag", "Ag", "Ag", "Ag", "Ag", "Ag"], "positions_angstrom": [[-13.401, -3.827, 5.5], [-5.969, 1.273, 5.5], [-5.969, -3.827, 5.5], [-8.896, -1.276, 5.5], [-8.896, -6.376, 5.5], [-1.464, -1.276, 5.5], [-11.148, -5.102, 5.896], [-3.716, -0.001, 5.896], [-11.148, -0.001, 5.896], [-11.15, -2.551, 5.88], [-3.718, 2.549, 5.88], [-3.718, -2.551, 5.88], [-6.492, -6.379, 6.388], [-6.492, 3.821, 6.388], [-6.492, -1.279, 6.388], [-8.374, -3.824, 6.388], [-8.374, -8.924, 6.388], [-8.374, 1.277, 6.388], [-11.969, -1.28, 8.013], [-11.969, -6.38, 8.013], [-4.537, -1.28, 8.013], [-13.01, -3.828, 8.05], [-5.578, 1.273, 8.05], [-5.578, -3.828, 8.05], [-9.289, -1.273, 8.05], [-9.289, -6.374, 8.05], [-1.857, -1.273, 8.05], [-10.329, -3.822, 8.013], [-2.897, 1.278, 8.013], [-2.897, -3.822, 8.013], [-8.357, -3.824, 9.636], [-8.357, -8.924, 9.636], [-8.357, 1.276, 9.636], [-6.508, -6.376, 9.636], [-6.508, 3.825, 9.636], [-6.508, -1.275, 9.636], [-11.148, -5.1, 10.157], [-3.716, -0.0, 10.157], [-3.716, -5.1, 10.157], [-11.148, -2.55, 10.16], [-3.716, 2.55, 10.16], [-3.716, -2.55, 10.16], [-8.889, -1.275, 10.553], [-8.889, -6.375, 10.553], [-1.457, -1.275, 10.553], [-13.406, -3.825, 10.553], [-5.974, 1.275, 10.553], [-5.974, -3.825, 10.553], [-9.694, -3.823, 11.949], [-2.263, 1.274, 11.932], [-9.697, 1.277, 11.93], [-5.162, -6.376, 11.934], [-12.601, -6.372, 11.945], [-5.172, -1.272, 11.93], [-7.424, -5.094, 12.329], [0.004, 0.007, 12.346], [-7.438, 0.002, 12.323], [-7.435, -2.543, 12.346], [-7.427, -7.648, 12.322], [-7.437, 2.555, 12.336], [-10.211, -1.274, 12.882], [-10.209, -6.382, 12.871], [-2.792, -1.277, 12.862], [-12.074, -3.828, 12.879], [-4.651, 1.276, 12.87], [-4.644, -3.823, 12.854], [-8.224, -1.239, 14.518], [-8.203, -6.391, 14.475], [-8.25, 3.824, 14.49], [-9.32, -3.808, 14.498], [-1.881, 1.268, 14.453], [-9.344, 1.292, 14.452], [-5.518, -6.358, 14.452], [-12.985, -6.365, 14.483], [-5.516, -1.284, 14.446], [-6.624, -8.88, 14.503], [-6.659, 1.238, 14.478], [-6.61, -3.827, 14.484], [-12.148, -3.738, 16.218], [-4.718, 1.366, 16.072], [-4.645, -3.778, 16.138], [-10.141, -1.188, 16.242], [-10.167, -6.29, 16.057], [-2.673, -1.174, 16.254], [-7.443, -5.108, 16.607], [-0.057, 0.024, 16.615], [-7.445, -0.014, 16.728], [-7.373, -2.567, 16.63], [-7.47, -7.644, 16.706], [-7.291, 2.568, 16.598], [-5.174, -6.291, 16.935], [-12.554, -6.234, 16.99], [-5.142, -1.194, 16.934], [-9.679, -3.724, 17.028], [-2.347, 1.376, 16.931], [-9.613, 1.422, 16.943], [-10.05, 0.384, 19.335], [-13.701, 3.109, 19.353], [-11.645, -2.184, 19.185], [-15.642, 0.595, 19.358], [-13.606, -4.546, 19.148], [-17.285, -2.057, 19.066], [-15.816, -7.136, 19.179], [-19.113, -4.713, 19.013], [-12.935, 0.508, 18.921], [-8.9, -1.905, 18.917], [-14.492, -1.926, 19.366], [-10.977, -4.822, 18.934], [-16.293, -4.529, 19.204], [-12.886, -7.318, 19.231], [-18.538, -7.446, 18.772], [-14.598, -9.575, 19.4], [-11.822, 1.772, 21.499], [-8.127, -0.806, 21.605], [-13.646, -0.736, 21.64], [-9.978, -3.352, 21.551], [-15.531, -3.337, 21.632], [-11.82, -5.887, 21.541], [-17.423, -5.906, 21.537], [-13.657, -8.41, 21.692], [-10.899, -0.821, 21.633], [-14.626, 1.774, 21.672], [-12.753, -3.312, 21.553], [-16.478, -0.804, 21.593], [-14.63, -5.888, 21.479], [-18.308, -3.355, 21.378], [-16.46, -8.447, 21.624], [-20.179, -5.849, 21.605], [-9.958, 0.486, 23.984], [-13.674, 3.036, 23.984], [-11.816, -2.064, 23.984], [-15.531, 0.486, 23.984], [-13.674, -4.615, 23.984], [-17.389, -2.064, 23.984], [-15.531, -7.165, 23.984], [-19.247, -4.615, 23.984], [-12.744, 0.486, 23.984], [-9.029, -2.064, 23.984], [-14.602, -2.064, 23.984], [-10.887, -4.615, 23.984], [-16.46, -4.615, 23.984], [-12.744, -7.165, 23.984], [-18.318, -7.165, 23.984], [-14.602, -9.715, 23.984], [-11.816, 1.761, 26.308], [-8.1, -0.789, 26.308], [-13.674, -0.789, 26.308], [-9.958, -3.34, 26.308], [-15.531, -3.34, 26.308], [-11.816, -5.89, 26.308], [-17.389, -5.89, 26.308], [-13.674, -8.44, 26.308], [-10.887, -0.789, 26.308], [-14.602, 1.761, 26.308], [-12.744, -3.34, 26.308], [-16.46, -0.789, 26.308], [-14.602, -5.89, 26.308], [-18.318, -3.34, 26.308], [-16.46, -8.44, 26.308], [-20.176, -5.89, 26.308]]}, "structure_relaxed_by_DFT": {"cell_angstrom": [[-7.432, 5.1, 0.0], [-7.432, -10.201, 0.0], [0.0, 0.0, 31.808]], "elements": ["Si", "Si", "Si", "Si", "Si", "Si", "Ti", "Ti", "Ti", "Ti", "Ti", "Ti", "Ti", "Ti", "Ti", "Ti", "Ti", "Ti", "Si", "Si", "Si", "Ti", "Ti", "Ti", "Ti", "Ti", "Ti", "Si", "Si", "Si", "Ti", "Ti", "Ti", "Ti", "Ti", "Ti", "Ti", "Ti", "Ti", "Ti", "Ti", "Ti", "Si", "Si", "Si", "Si", "Si", "Si", "Si", "Si", "Si", "Si", "Si", "Si", "Ti", "Ti", "Ti", "Ti", "Ti", "Ti", "Ti", "Ti", "Ti", "Ti", "Ti", "Ti", "Si", "Si", "Si", "Ti", "Ti", "Ti", "Ti", "Ti", "Ti", "Si", "Si", "Si", "Ti", "Ti", "Ti", "Ti", "Ti", "Ti", "Ti", "Ti", "Ti", "Ti", "Ti", "Ti", "Si", "Si", "Si", "Si", "Si", "Si", "Mg", "Mg", "Mg", "Mg", "Mg", "Mg", "Mg", "Mg", "Ag", "Ag", "Ag", "Ag", "Ag", "Ag", "Ag", "Ag", "Mg", "Mg", "Mg", "Mg", "Mg", "Mg", "Mg", "Mg", "Ag", "Ag", "Ag", "Ag", "Ag", "Ag", "Ag", "Ag", "Mg", "Mg", "Mg", "Mg", "Mg", "Mg", "Mg", "Mg", "Ag", "Ag", "Ag", "Ag", "Ag", "Ag", "Ag", "Ag", "Mg", "Mg", "Mg", "Mg", "Mg", "Mg", "Mg", "Mg", "Ag", "Ag", "Ag", "Ag", "Ag", "Ag", "Ag", "Ag"], "positions_angstrom": [[-13.401, -3.827, 5.5], [-5.969, 1.273, 5.5], [-5.969, -3.827, 5.5], [-8.896, -1.276, 5.5], [-8.896, -6.376, 5.5], [-1.464, -1.276, 5.5], [-11.148, -5.102, 5.896], [-3.716, -0.001, 5.896], [-11.148, -0.001, 5.896], [-11.15, -2.551, 5.88], [-3.718, 2.549, 5.88], [-3.718, -2.551, 5.88], [-6.492, -6.379, 6.388], [-6.492, 3.821, 6.388], [-6.492, -1.279, 6.388], [-8.374, -3.824, 6.388], [-8.374, -8.924, 6.388], [-8.374, 1.277, 6.388], [-11.969, -1.28, 8.013], [-11.969, -6.38, 8.013], [-4.537, -1.28, 8.013], [-13.01, -3.828, 8.05], [-5.578, 1.273, 8.05], [-5.578, -3.828, 8.05], [-9.289, -1.273, 8.05], [-9.289, -6.374, 8.05], [-1.857, -1.273, 8.05], [-10.329, -3.822, 8.013], [-2.897, 1.278, 8.013], [-2.897, -3.822, 8.013], [-8.357, -3.824, 9.636], [-8.357, -8.924, 9.636], [-8.357, 1.276, 9.636], [-6.508, -6.376, 9.636], [-6.508, 3.825, 9.636], [-6.508, -1.275, 9.636], [-11.148, -5.1, 10.157], [-3.716, -0.0, 10.157], [-3.716, -5.1, 10.157], [-11.148, -2.55, 10.16], [-3.716, 2.55, 10.16], [-3.716, -2.55, 10.16], [-8.889, -1.275, 10.553], [-8.889, -6.375, 10.553], [-1.457, -1.275, 10.553], [-13.406, -3.825, 10.553], [-5.974, 1.275, 10.553], [-5.974, -3.825, 10.553], [-9.693, -3.824, 11.948], [-2.264, 1.273, 11.931], [-9.697, 1.28, 11.932], [-5.162, -6.374, 11.934], [-12.601, -6.369, 11.937], [-5.171, -1.273, 11.93], [-7.424, -5.092, 12.324], [0.002, 0.008, 12.339], [-7.438, 0.002, 12.312], [-7.435, -2.542, 12.343], [-7.43, -7.643, 12.311], [-7.434, 2.554, 12.322], [-10.214, -1.27, 12.868], [-10.218, -6.376, 12.858], [-2.794, -1.27, 12.861], [-12.072, -3.822, 12.864], [-4.648, 1.28, 12.854], [-4.643, -3.82, 12.848], [-8.229, -1.219, 14.498], [-8.213, -6.381, 14.458], [-8.242, 3.81, 14.468], [-9.305, -3.799, 14.477], [-1.858, 1.275, 14.43], [-9.326, 1.295, 14.441], [-5.547, -6.35, 14.441], [-12.987, -6.358, 14.451], [-5.54, -1.282, 14.438], [-6.622, -8.869, 14.478], [-6.658, 1.239, 14.457], [-6.606, -3.828, 14.472], [-12.136, -3.746, 16.152], [-4.686, 1.351, 15.998], [-4.641, -3.785, 16.099], [-10.162, -1.186, 16.169], [-10.177, -6.303, 16.023], [-2.694, -1.162, 16.171], [-7.442, -5.109, 16.577], [-0.045, 0.015, 16.555], [-7.443, 0.0, 16.681], [-7.383, -2.556, 16.584], [-7.472, -7.643, 16.639], [-7.297, 2.553, 16.571], [-5.174, -6.298, 16.924], [-12.562, -6.234, 16.946], [-5.146, -1.208, 16.922], [-9.683, -3.715, 17.0], [-2.344, 1.368, 16.9], [-9.617, 1.445, 16.931], [-10.066, 0.344, 19.261], [-13.671, 3.022, 19.29], [-11.587, -2.286, 19.1], [-15.684, 0.533, 19.297], [-13.627, -4.635, 19.131], [-17.246, -2.109, 19.056], [-15.792, -7.204, 19.169], [-19.103, -4.733, 18.96], [-12.916, 0.433, 18.928], [-8.861, -1.914, 18.885], [-14.424, -1.986, 19.27], [-11.02, -4.93, 18.798], [-16.303, -4.606, 19.108], [-12.893, -7.374, 19.15], [-18.503, -7.441, 18.741], [-14.561, -9.645, 19.361], [-11.819, 1.728, 21.428], [-8.146, -0.858, 21.529], [-13.651, -0.78, 21.572], [-9.982, -3.404, 21.473], [-15.536, -3.383, 21.532], [-11.816, -5.923, 21.439], [-17.431, -5.943, 21.447], [-13.652, -8.443, 21.63], [-10.921, -0.871, 21.537], [-14.626, 1.726, 21.594], [-12.761, -3.353, 21.506], [-16.471, -0.852, 21.566], [-14.633, -5.929, 21.466], [-18.309, -3.39, 21.357], [-16.462, -8.492, 21.581], [-20.188, -5.889, 21.549], [-9.972, 0.456, 23.911], [-13.688, 3.006, 23.911], [-11.83, -2.094, 23.911], [-15.546, 0.456, 23.911], [-13.688, -4.645, 23.911], [-17.404, -2.094, 23.911], [-15.546, -7.195, 23.911], [-19.262, -4.645, 23.911], [-12.759, 0.456, 23.911], [-9.043, -2.094, 23.911], [-14.617, -2.094, 23.911], [-10.901, -4.645, 23.911], [-16.475, -4.645, 23.911], [-12.759, -7.195, 23.911], [-18.333, -7.195, 23.911], [-14.617, -9.745, 23.911], [-11.83, 1.731, 26.236], [-8.114, -0.819, 26.236], [-13.688, -0.819, 26.236], [-9.972, -3.37, 26.236], [-15.546, -3.37, 26.236], [-11.83, -5.92, 26.236], [-17.404, -5.92, 26.236], [-13.688, -8.47, 26.236], [-10.901, -0.819, 26.236], [-14.617, 1.731, 26.236], [-12.759, -3.37, 26.236], [-16.475, -0.819, 26.236], [-14.617, -5.92, 26.236], [-18.333, -3.37, 26.236], [-16.475, -8.47, 26.236], [-20.191, -5.92, 26.236]]}, "work_of_adhesion_is_capped": "The calculated work to part is larger than the metal's own work of cohesion, so the work of adhesion is the latter. The work to part is the interface's, and a margin of under about 0.1 J/m² doesn't settle which would break first.", "run_times": ["search of a film's placings with PET-MAD (160 atoms): 106 s on 16 vCPUs (AMD EPYC).", "r²SCAN+rVV10 relaxation of a slab, 5 runs (64 to 160 atoms): 31 to 1,067 s each on 16 vCPUs (AMD EPYC, Intel Xeon)."]}